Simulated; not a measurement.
{"formula": "Tl2Sr2US6", "space_group": "C2/m", "property": "Bader charges", "method": {"name": "r²SCAN+rVV10, with Bader's analysis of the density", "program": "our DFT code", "known_error": "In our tests on over 100 crystals, our DFT code's and VASP's mean charges of an element differed by 0.01 e in the median, and by about 0.3 e at most, in perchlorates, where our DFT code's match a calculation with all the electrons."}, "notes": ["A Bader charge is not an oxidation state: in a salt it's usually smaller, and in an alloy it also counts how the atoms share the space.", "Our own script averages the atoms' charges, and gives any maximum of the density on a bond between two like atoms of a non-metal or metalloid to those atoms.", "The values leave out spin–orbit coupling.", "The remaining notes are on the crystal's structure and ground state.", "The gap in r²SCAN+rVV10 is typically 20 to 30% too narrow, by our tests.", "With spin–orbit coupling a gap in r²SCAN+rVV10 is usually too narrow, so it needn't be nearer the real one than the gap without."], "values": {"mean_charges_e": {"Tl": 0.62, "Sr": 1.53, "U": 2.18, "S": -1.08}, "mean_basin_volumes_Å3": {"Tl": 31.9, "Sr": 19.1, "U": 17.4, "S": 32.7}}, "structure": {"cell": {"a": 7.302, "b": 12.4, "c": 7.571, "beta": 108.97}, "sites": [["Tl", "4g", 0, 0.1719, 0], ["Sr", "4h", 0, 0.3353, 0.5], ["U", "2c", 0, 0, 0.5], ["S", "4i", 0.2147, 0, 0.2876], ["S", "8j", 0.2143, 0.1463, 0.7032]], "relaxed_in": "r²SCAN+rVV10", "starting_structure": "a calculated one from the Alexandria database"}, "ground_state": {"method": "r²SCAN+rVV10", "program": "our DFT code", "energy_above_hull_meV_per_atom": 61, "magnetic_order": "none"}, "notes_on_the_results": {"notes": ["The basins leave out 3% of the cell, where the density is under 0.001 electrons per bohr³."]}, "run_times": {"this_property": ["Our DFT code, r²SCAN+rVV10 single point with Bader charges (11 atoms, 135 k-points): 16 s on 16 vCPUs (Intel Xeon)."]}}